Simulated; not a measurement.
{"guest": "P", "face": "TaSi₂(10-12)", "about": "P in place of Ta, from the face inwards. That bears on whether it gathers at the face of a growing film of TaSi2, or is buried in it. The face was cut from the crystal with a = 4.80, c = 6.59 Å, with Si outermost.", "method": "Plane-wave PAW DFT in VASP 6.6.1, with its usual datasets at 450 eV. rev-vdW-DF2 made the structures, from the proposals of the learned potential PET-MAD. RPBE, BEEF-vdW and r²SCAN+rVV10 are single points on those, with all lengths scaled to each one's own lattice. The face is an ideal one, in a small cell with no other defect, and energies are electronic unless they say otherwise. The slab is Ta24Si52, 10.2 Å thick with its lowest 24 atoms held, in a cell of 1.02 nm² by 23.9 Å. Its k-mesh is 2×2 shifted for structures and 4×3 shifted for energies, which are extrapolated from a Gaussian smearing of 0.2 eV, and have a dipole correction. The slab's runs have no spin, and each state was tested for a magnet from one start in rev-vdW-DF2. As the clean slab relaxed, an atom moved by 0.37 Å from the ideal cut. Against rev-vdW-DF2's, lengths are +0.6% in RPBE, +0.0% in BEEF-vdW, -0.5% in r²SCAN+rVV10. The guest is counted from PH3 less 3/2 H2, in the gas, and the atom that it replaces from solid Ta, which needn't be in equilibrium with this compound.", "search": "One Ta atom was replaced in each of 4 of its planes. At each site, PET-MAD relaxed 32 starts up to 1.5 Å off the site, and DFT the lowest one or two that stayed within 2.4 Å of it and left the other atoms on theirs. Any structure in which whole planes of the film had slid was set aside, even if lower, since these values are for the unfaulted film. The guest may be lower between the atoms, on top of the face, or where a neighbour has filled the site, none of which is sought here, and nor is any barrier.", "known_errors": ["Our check against measurements, mostly quoted ones, had only lone atoms in pure metals, with no halogen and only two on a lattice site. It added the interstitials' zero-point energies. For the deepest H's energy against the enthalpy of solution in the bulk, in 14 cases (H), rev-vdW-DF2 was off by a mean 0.11 eV (24% of their mean size), and by 21% in the changes between them, which met our mark. The first figure is 42% in RPBE, 52% in BEEF-vdW and 23% in r²SCAN+rVV10. For the face's state against the deepest, beside the enthalpy of segregation, in 15 cases (C, S, Si and H), rev-vdW-DF2 was off by a mean 0.29 eV (23% of their mean size), and by 56% in the changes between them, which missed our mark. The first figure is 25% in RPBE, 25% in BEEF-vdW and 30% in r²SCAN+rVV10. Those on a lattice site were off by 0.70 eV (50%) and 0.75 eV (79%), against measurements that we had marked beforehand as weak.", "In random samples, the differences between a case's states and tops moved by a mean 0.01 eV (1% of their mean size) and at most 0.10 eV, in 174 cases, with two more k-points each way in rev-vdW-DF2. Lone atoms' formation energies then moved by a mean 0.01 eV (1% of their mean size) and at most 0.14 eV, in 171 cases. The Bader charges' grid wasn't tested.", "Our DFT code, a second code with its own datasets, differed on the energies between states and tops by a mean 0.02 eV (1% of their mean size) and at most 0.14 eV, in 122 cases, and in r²SCAN+rVV10 by a mean 0.02 eV (1% of their mean size) and at most 0.15 eV, in 122 cases. It didn't repeat the formation energies.", "On lattice sites, a larger slab moved those differences in rev-vdW-DF2 by a mean 0.11 eV (13% of their mean size) and at most 0.53 eV, in 18 cases, and the formation energies by a mean 0.09 eV (5% of their mean size) and at most 0.59 eV, in 20 cases.", "Between the atoms, a larger slab moved those differences in rev-vdW-DF2 by a mean 0.08 eV (4% of their mean size) and at most 0.37 eV, in 9 cases, and the formation energies by a mean 0.05 eV (4% of their mean size) and at most 0.20 eV, in 9 cases.", "With three times the starts, on the same potential, 1 of 119 states and 1 of 15 tops were new or over 0.05 eV lower."], "sites": [{"site_under_the_outermost_atoms_Å": 0.8, "the_guest_lies": "beside or over the vacancy, rather than in it", "formation_energy_eV": {"rev-vdW-DF2": 1.44, "RPBE": 1.86, "BEEF-vdW": 1.59, "r²SCAN+rVV10": 1.76, "range": "0.42 eV, 25% of their mean size", "signs": "agree"}, "energy_over_that_at_4.2_Å_eV": {"rev-vdW-DF2": -2.01, "RPBE": -2.08, "BEEF-vdW": -2.22, "r²SCAN+rVV10": -2.37, "range": "0.36 eV, 17% of their mean size", "signs": "agree"}, "in_rev-vdW-DF2": {"move_off_the_site_Å": 2.05, "height_over_the_clean_face's_outermost_atoms_Å": 0.68, "nearest_neighbours_Å": {"Si": [2.29, 2.58], "Ta": [2.62]}, "bader_charge_e": -0.71, "largest_move_of_a_film_atom_Å": 0.79, "it_and_its_neighbours_Å": "P 0.00 0.00 0.68; Si -1.97 0.77 -0.19; Si 2.44 0.44 -0.06; Ta -1.03 -1.51 -1.20"}}, {"site_under_the_outermost_atoms_Å": 1.2, "the_guest_lies": "beside or over the vacancy, rather than in it", "formation_energy_eV": {"rev-vdW-DF2": 1.91, "RPBE": 2.46, "BEEF-vdW": 2.18, "r²SCAN+rVV10": 2.46, "range": "0.55 eV, 24% of their mean size", "signs": "agree"}, "energy_over_that_at_4.2_Å_eV": {"rev-vdW-DF2": -1.54, "RPBE": -1.48, "BEEF-vdW": -1.63, "r²SCAN+rVV10": -1.67, "range": "0.19 eV, 12% of their mean size", "signs": "agree"}, "in_rev-vdW-DF2": {"move_off_the_site_Å": 1.65, "height_over_the_clean_face's_outermost_atoms_Å": -0.2, "nearest_neighbours_Å": {"Si": [2.26, 2.5], "Ta": [2.58]}, "bader_charge_e": -0.8, "largest_move_of_a_film_atom_Å": 0.9, "it_and_its_neighbours_Å": "P 0.00 0.00 -0.20; Si 2.13 -0.74 -0.13; Si 1.27 1.58 -1.66; Ta 0.18 -2.18 -1.57"}}, {"site_under_the_outermost_atoms_Å": 3.3, "the_guest_lies": "beside or over the vacancy, rather than in it", "formation_energy_eV": {"rev-vdW-DF2": 2.97, "RPBE": 3.46, "BEEF-vdW": 3.29, "r²SCAN+rVV10": 3.55, "range": "0.58 eV, 17% of their mean size", "signs": "agree"}, "energy_over_that_at_4.2_Å_eV": {"rev-vdW-DF2": -0.48, "RPBE": -0.48, "BEEF-vdW": -0.52, "r²SCAN+rVV10": -0.58, "range": "0.10 eV, 19% of their mean size", "signs": "agree"}, "in_rev-vdW-DF2": {"move_off_the_site_Å": 0.92, "height_over_the_clean_face's_outermost_atoms_Å": -3.18, "nearest_neighbours_Å": {"Si": [2.33, 2.36, 2.41, 2.42], "Ta": [2.67, 2.73]}, "bader_charge_e": -1.15, "largest_move_of_a_film_atom_Å": 0.48, "it_and_its_neighbours_Å": "P 0.00 0.00 -3.18; Si -1.92 -0.95 -2.29; Si 0.98 0.52 -1.10; Si -0.26 -0.48 -5.53; Si -1.63 1.50 -4.16; Ta -0.35 -2.60 -3.71; Ta -1.56 1.58 -1.59"}}, {"site_under_the_outermost_atoms_Å": 4.2, "the_guest_lies": "beside or over the vacancy, rather than in it", "formation_energy_eV": {"rev-vdW-DF2": 3.45, "RPBE": 3.95, "BEEF-vdW": 3.81, "r²SCAN+rVV10": 4.13, "range": "0.68 eV, 18% of their mean size", "signs": "agree"}, "in_rev-vdW-DF2": {"move_off_the_site_Å": 0.87, "height_over_the_clean_face's_outermost_atoms_Å": -3.84, "nearest_neighbours_Å": {"Si": [2.33, 2.53, 2.55, 2.55, 2.75], "Ta": [2.59, 2.79]}, "bader_charge_e": -0.91, "largest_move_of_a_film_atom_Å": 0.37, "it_and_its_neighbours_Å": "P 0.00 0.00 -3.84; Si 2.04 -0.90 -3.17; Si -0.83 -2.08 -5.02; Si 0.40 2.35 -2.94; Si 1.71 1.47 -5.04; Ta 0.53 0.14 -1.31; Si -0.64 -2.00 -2.07; Ta 1.65 -1.05 -5.83"}}], "doubts": ["Some of these results are doubtful; see the notes after them."], "notes_on_the_results": {"doubts": ["The state at 1.2 Å isn't the lowest that was found. A structure with the guest over 2.4 Å from the site lies 0.44 eV lower, in rev-vdW-DF2 on the structures' mesh, and such structures weren't sought for themselves.", "The state at 3.3 Å isn't the lowest that was found. A structure with one of the film's atoms moved by over 1.5 Å lies 0.65 eV lower, in rev-vdW-DF2 on the structures' mesh, and such structures weren't sought for themselves.", "The state at 4.2 Å isn't the lowest that was found. A structure with one of the film's atoms moved by over 1.5 Å lies 0.33 eV lower, in rev-vdW-DF2 on the structures' mesh, and such structures weren't sought for themselves."]}, "run_times": ["rev-vdW-DF2 single points on a crystal at several volumes in VASP, 2 runs (1 to 9 atoms): 398 to 716 s each on 16 vCPUs (AMD EPYC).", "RPBE single points on a crystal at several volumes in VASP, 2 runs (1 to 9 atoms): 25 to 119 s each on 16 vCPUs (AMD EPYC).", "BEEF-vdW single points on a crystal at several volumes in VASP, 2 runs (1 to 9 atoms): 386 to 758 s each on 16 vCPUs (AMD EPYC).", "r²SCAN+rVV10 single points on a crystal at several volumes in VASP, 2 runs (1 to 9 atoms): 97 to 454 s each on 16 vCPUs (AMD EPYC).", "a search with the learned potential PET-MAD, 5 runs (76 atoms): 63 to 159 s each on 16 vCPUs (AMD EPYC).", "rev-vdW-DF2 relaxation of a slab in VASP, with the learned potential PET-MAD choosing the steps, 13 runs (76 atoms): 460 to 974 s each on 16 vCPUs (AMD EPYC, Intel Xeon).", "rev-vdW-DF2 single point on a slab in VASP, with Bader's charges by critic2, 6 runs (76 atoms): 421 to 707 s each on 16 vCPUs (AMD EPYC, Intel Xeon).", "RPBE, BEEF-vdW and r²SCAN+rVV10 single points on a slab in VASP, 5 runs (76 atoms): 1,906 to 2,272 s each on 16 vCPUs (AMD EPYC, Intel Xeon).", "rev-vdW-DF2 test for spin in VASP, 5 runs (76 atoms): 671 to 1,099 s each on 16 vCPUs (AMD EPYC, Intel Xeon).", "rev-vdW-DF2 relaxation of a molecule, and its single points in four functionals, in VASP, 2 runs (2 to 4 atoms): 132 to 197 s each on 16 vCPUs (AMD EPYC)."]}